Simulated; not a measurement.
{"formula": "RbKGa2H8", "space_group": "R-3", "property": "spin–orbit splittings at the band edges", "method": {"name": "r²SCAN with spin–orbit coupling", "program": "dft", "known_error": "In our tests on 11 semiconductors with no atom heavier than tellurium, r²SCAN's split-off energies were typically 5% under the measured ones (in Carrier and Wei, arXiv:cond-mat/0403409), while its gaps are usually too narrow, and its spin splittings have had only one test against measurement (Sakano et al., arXiv:1205.3005)."}, "notes": ["The bands, and so the gap, were made self-consistent with spin–orbit coupling, with no atom moved.", "The crystal has an inversion, which with time reversal keeps every level twofold, so no band's spins are split.", "Coordinates of k are in the reciprocal axes of the conventional cell.", "The remaining notes are on the crystal's structure and ground state.", "The gap in r²SCAN is typically 20 to 30% too narrow, by our tests."], "structure": {"cell": {"a": 5.371, "c": 23.997}, "sites": [["Rb", "3a", 0, 0, 0], ["K", "3b", 0, 0, 0.5], ["Ga", "6c", 0, 0, 0.252], ["H", "6c", 0, 0, 0.3182], ["H", "18f", 0.021, 0.4446, 0.4363]], "relaxed_in": "r²SCAN", "starting_structure": "a calculated one from the Alexandria database"}, "values": {"r²SCAN_gap_without_the_coupling_eV": 5.39, "r²SCAN_gap_with_the_coupling_eV": 5.36, "valence_top_at": "Γ", "conduction_bottom_at": "zone-boundary point k = (0, 0.5, 1)", "valence_split_off_energy_eV": 0.069, "valence_spin_splitting_meV": 0, "valence_spin_splitting_coefficient_α_eV_Å": 0, "conduction_spin_splitting_meV": 0, "conduction_spin_splitting_coefficient_α_eV_Å": 0}, "ground_state": {"method": "r²SCAN", "program": "dft", "energy_above_hull_meV_per_atom": 13, "magnetic_order": "none"}, "notes_on_the_results": {"notes": ["Without the coupling, the valence edge at Γ has three levels within 53 meV. With it, the second pair of levels there lies 32 meV lower than the first, and the third 99 meV lower. That fits one threefold level which the crystal field has split, with a split-off energy of 69 meV, though the levels' orbitals weren't examined.", "Without the coupling, the conduction edge isn't a threefold level that lies clear of the other bands, so it gets no split-off energy."]}, "run_times": {"this_property": ["r²SCAN+SOC single point with band energies (12 atoms, 49 k-points, with a search for the band edges over many further k-points): 8 s on 16 vCPUs (Intel Xeon)."]}}